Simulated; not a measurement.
{"formula": "ScTaCo2Bi2", "space_group": "Pmn2_1", "property": "spin–orbit splittings at the band edges", "method": {"name": "r²SCAN with spin–orbit coupling", "program": "dft", "known_error": "In our tests on 11 semiconductors with no atom heavier than tellurium, r²SCAN's split-off energies were typically 5% under the measured ones (in Carrier and Wei, arXiv:cond-mat/0403409), while its gaps are usually too narrow, and its spin splittings have had only one test against measurement (Sakano et al., arXiv:1205.3005)."}, "notes": ["The bands, and so the gap, were made self-consistent with spin–orbit coupling, with no atom moved.", "Coordinates of k are in the reciprocal axes of the conventional cell.", "The remaining notes are on the crystal's structure and ground state.", "r²SCAN puts the magnetic metals Cr, Fe and Co too low in energy beside many of their compounds, so one that has been made can seem unstable, most of all where that element is among its competing phases."], "caution": "The crystal's structure or ground state is in some doubt; see the notes after the results.", "values": {"r²SCAN_gap_without_the_coupling_eV": 0.89, "r²SCAN_gap_with_the_coupling_eV": 0.86, "valence_top_at": "near k = (0.01, 0.02, 0)", "conduction_bottom_at": "near k = (0.5, 0, 0.04)", "valence_spin_splitting_meV": 12, "valence_spin_splitting_coefficient_α_eV_Å": 0.4, "conduction_spin_splitting_meV": 21, "conduction_spin_splitting_coefficient_α_eV_Å": 0.24}, "structure": {"cell": {"a": 4.31, "b": 8.635, "c": 6.106}, "sites": [["Sc", "2a", 0, 0.1238, 0], ["Ta", "2a", 0, 0.6238, 0.0264], ["Co", "2a", 0, 0.3881, 0.2828], ["Co", "2a", 0, 0.8576, 0.2454], ["Bi", "2a", 0, 0.1224, 0.5001], ["Bi", "2a", 0, 0.6295, 0.5294]], "relaxed_in": "r²SCAN", "starting_structure": "a calculated one from the Open Quantum Materials Database"}, "ground_state": {"method": "r²SCAN", "program": "dft", "energy_above_hull_meV_per_atom": 130, "magnetic_order": "none"}, "notes_on_the_results": {"notes": ["Without the coupling, neither edge is a threefold level that lies clear of the other bands, so no split-off energy is given.", "Spins at the valence edge: the band's two branches lie 12 meV apart. The edge lies 0.021 Å⁻¹ from Γ, where time reversal makes them meet, and 3.5 meV higher than the band there. Near Γ they part by 2αk, with a linear coefficient α of 0.40 eV Å along [1 0 0], 0.07 along [0 1 0], and next to nothing at right angles to both. The edge's offset is partly in a direction with less splitting, and parts the levels only as 0.015 Å⁻¹ would at the largest α. The spins keep mostly to one axis, along [0 1 0]. Their component along it makes up 97% of their squared length, with each direction of k weighted by its splitting squared. Rashba's pattern makes up 33% of the spins' squared length, with the same weights.", "Spins at the conduction edge: the band's two branches lie 21 meV apart. The edge lies 0.043 Å⁻¹ from the zone-boundary point k = (0.5, 0, 0), where time reversal makes them meet, and 3.1 meV lower than the band there. Near that point they part by 2αk, with a linear coefficient α of 0.24 eV Å along [0 0 1], 0.10 along [1 0 0], and next to nothing at right angles to both. The spins keep mostly to one axis, along [0 1 0]. Their component along it makes up 100% of their squared length, with each direction of k weighted by its splitting squared. But the spin–orbit field that splits the branches keeps less to one axis than the spins do, since they follow it more fully along some axes than along others. The field's share, which is the largest α² over the sum of α² along α's three principal axes, is 86%, and counts as the overall share. Rashba's pattern makes up 50% of the spins' squared length, with the same weights.", "The remaining notes are on the crystal's structure and ground state.", "Spin–orbit coupling narrows the gap in r²SCAN little, if at all. In our tests on such compounds of Pb, Bi or Po, that gap was typically 20 to 30% narrower than HSE06's, which may itself be too wide."]}, "run_times": {"this_property": ["r²SCAN+SOC single point with band energies (12 atoms, 80 k-points, with a search for the band edges over many further k-points): 72 s on 16 vCPUs (AMD EPYC)."]}}